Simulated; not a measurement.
{"formula": "Ba3CaF8", "space_group": "I4/mmm", "property": "electric field gradients and quadrupole couplings", "method": {"name": "r²SCAN", "program": "dft", "known_error": "In our tests on 74 crystals, 83 quadrupole couplings of various elements lay typically 10% from the measured ones, and within 25% four times in five, though small ones can be far off."}, "notes": ["The gradients are for atoms at rest. Vzz is the tensor's principal value of largest size. A coupling is the size of eQVzz/h, for the isotope's tabulated quadrupole moment Q (Stone, IAEA, INDC(NDS)-0833, 2021). A site's number counts its element's sites in the structure's order.", "The remaining notes are on the crystal's structure and ground state.", "The gap of a halide in r²SCAN is typically 25 to 35% too narrow, by our tests."], "values": {"sites": {"Ba1": {"Vzz_1e21_V_per_m2": 9.2, "asymmetry": 0.0, "Vzz_axis": "along c", "isotope": "137Ba", "quadrupole_coupling_size_MHz": 52.5, "highest_NQR_line_MHz": 26.3}, "Ba2": {"Vzz_1e21_V_per_m2": -4.13, "asymmetry": 0.0, "Vzz_axis": "along c", "isotope": "137Ba", "quadrupole_coupling_size_MHz": 23.6, "highest_NQR_line_MHz": 11.8}, "Ca": {"Vzz_1e21_V_per_m2": 0.026, "asymmetry": 0.0, "isotope": "43Ca", "quadrupole_coupling_size_MHz": 0.026, "highest_NQR_line_MHz": 0.006}, "F": {"Vzz_1e21_V_per_m2": 1.36, "asymmetry": 0.24}}}, "structure": {"cell": {"a": 6.019, "c": 11.979}, "sites": [["Ba", "2a", 0, 0, 0], ["Ba", "4d", 0, 0.5, 0.25], ["Ca", "2b", 0, 0, 0.5], ["F", "16m", 0.2343, 0.2343, 0.382]], "relaxed_in": "r²SCAN", "starting_structure": "a calculated one from the Alexandria database"}, "ground_state": {"method": "r²SCAN", "program": "dft", "energy_above_hull_meV_per_atom": 38, "magnetic_order": "none"}, "run_times": {"this_property": ["r²SCAN single point with electric field gradients (12 atoms, 200 k-points): 7 s on 4 vCPUs (AMD EPYC)."]}}